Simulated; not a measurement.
{"material": "amorphous Hf₃₀Zr₂₅Ti₂₃Al₂₂ oxide", "family": "amorphous high-κ oxides", "design": {"base": "Zr", "second": "Al", "second_percent": 22, "third": "Ti", "third_percent": 23, "fourth": "Hf", "fourth_percent": 30, "nitrogen": 0}, "nominal_atomic_percent": {"Al": 7.61, "Hf": 10.38, "O": 65.4, "Ti": 7.96, "Zr": 8.65}, "method": "One cell of this glass, which learned potentials quenched from the melt and DFT then relaxed. One cell's values scatter about the glass's. Springs kept the hot anions from pairing. So fast a quench leaves more disorder than a real glass has, and the composition may really crystallise or unmix. VASP then calculated the cells in r²SCAN+rVV10 at one k-point, without spin. A learned potential proposes how the ions follow a strain or a field, and directions in which it slides are pinned. That can leave one cell's modulus a fifth too high. The moduli are Voigt's averages, an upper bound. Neighbours are counted within 1.32 times the cation's usual distance to its three nearest anions, and their means are over the cations. The mean bond length averages each kind of bond's median. The formation energy is from the elements' crystals and molecules, with no correction. The electrons' responses are plain r²SCAN's. The spectrum is of independent electrons on a finer mesh, with the empty bands raised by HSE06's shift. Tauc's line is fitted where α is 30,000 to 200,000 per cm, and no gap is given where it ends well below the cells' lowest transitions. The index is at 633 nm, from ε∞ in a finite field, with that spectrum's dispersion.", "check_against_measurements": {"summary": "Against measurements on dense films and bulk glasses of oxides and oxynitrides, this method's mean error, and its root-mean-square error in a change, were: density 1% low and 5% (45 cases); Young's modulus 18% low and 21% (29 cases); index 1% high and 3% (34 cases); dielectric constant κ 3% low and 37% (76 cases); Tauc gap 13% low and 23% (31 cases, and 1 with no value). Over amorphous materials of all sorts, they were 1% high and 2% for 50 bond lengths, and 1% high and 13% for 53 coordination numbers. No formation energy or thermal conductivity was compared.", "properties": {"density": {"bar": "met", "least_change_taken_as_resolved": "12%"}, "Young's modulus": {"bar": "missed, with an error in a change of 21% (23% among films), against a bar of 11% and 64% for predicting no change", "least_change_taken_as_resolved": "26%"}, "refractive index": {"bar": "missed, with an error in a change of 4.1% among films, against a bar of 3.5% and 19% for predicting no change", "least_change_taken_as_resolved": "7%"}, "dielectric constant κ": {"bar": "missed, with an error in a change of 37% (45% among films), against a bar of 15% and 90% for predicting no change", "least_change_taken_as_resolved": "57%"}, "Tauc gap": {"bar": "missed, with an error in a change of 23%, against a bar of 9% and 39% for predicting no change", "least_change_taken_as_resolved": "26%"}, "mean bond length": {"bar": "missed, with an error in a change of 2.7% among films, against a bar of 2% and 22% for predicting no change", "least_change_taken_as_resolved": "4%"}, "mean coordination number": {"bar": "missed, with an error in a change of 13% (15% among films), against a bar of 10% and 69% for predicting no change", "least_change_taken_as_resolved": "17%"}}}, "atoms_in_the_cell": {"Al": 8, "Hf": 11, "O": 66, "Ti": 8, "Zr": 8}, "density_g_per_cm3": 6.249, "youngs_modulus_gpa": 127.024, "mean_coordination": 5.971, "mean_bond_length_angstrom": 2.038, "formation_energy_ev_per_atom": -3.505, "static_dielectric_constant": 19.294, "refractive_index": 2.129, "tauc_gap_ev": 4.335, "bulk_modulus_gpa": 126.456, "shear_modulus_gpa": 47.661, "electronic_dielectric_constant": 4.37, "hse06_gap_between_levels_at_gamma_ev": 4.412, "failures": [], "structure_from_the_learned_potential": {"cubic_cell_side_angstrom": 10.499, "positions_angstrom": {"Al": [[9.249, 5.342, 3.547], [7.347, 3.5, 5.04], [0.108, 1.057, 7.701], [9.284, 8.391, 8.664], [5.175, 4.662, 6.742], [6.007, 8.751, 6.297], [1.069, 5.073, 2.37], [6.17, 7.56, 1.523]], "Hf": [[3.092, 5.252, 0.161], [10.033, 0.395, 0.019], [0.708, 2.869, 4.776], [3.127, 0.108, 8.743], [8.369, 6.303, 6.424], [4.055, 9.645, 1.175], [8.753, 2.548, 2.254], [2.647, 3.34, 7.435], [2.51, 2.224, 1.599], [0.753, 7.734, 0.985], [5.859, 1.356, 7.221]], "O": [[3.904, 3.355, 0.03], [1.96, 6.672, 7.079], [9.758, 1.811, 9.063], [1.919, 1.649, 3.515], [1.759, 1.53, 8.232], [6.594, 4.263, 9.804], [3.974, 6.482, 4.383], [2.353, 9.104, 7.551], [4.44, 5.667, 8.03], [4.548, 6.571, 10.229], [3.555, 4.588, 6.003], [7.844, 7.414, 8.221], [5.207, 5.134, 1.935], [1.937, 6.736, 9.741], [3.388, 8.97, 9.878], [7.599, 8.69, 1.79], [2.412, 2.177, 5.757], [10.186, 1.711, 6.166], [1.79, 4.638, 3.948], [6.939, 10.244, 6.623], [7.436, 10.059, 4.0], [8.875, 3.613, 0.44], [6.624, 2.777, 1.491], [8.734, 4.542, 5.197], [6.783, 5.262, 7.227], [4.601, 8.915, 5.166], [2.221, 9.113, 2.23], [10.197, 9.814, 7.705], [1.064, 4.32, 6.382], [5.038, 0.706, 9.049], [1.914, 4.391, 8.987], [2.197, 6.332, 1.684], [10.051, 7.282, 7.171], [0.56, 1.294, 1.472], [9.377, 6.782, 4.585], [7.255, 7.727, 5.579], [1.806, 7.457, 4.656], [5.193, 1.575, 4.97], [1.67, 3.94, 1.177], [7.099, 6.433, 0.461], [6.788, 6.889, 3.187], [5.901, 4.503, 4.966], [4.74, 3.085, 7.566], [5.777, 8.787, 0.202], [10.198, 6.193, 2.17], [0.778, 9.44, 10.328], [9.27, 4.695, 8.27], [7.464, 2.317, 6.326], [2.095, 9.886, 4.844], [8.499, 9.61, 9.77], [10.233, 3.823, 3.112], [5.689, 0.566, 1.221], [7.877, 4.554, 2.726], [7.408, 2.192, 3.814], [4.624, 8.046, 2.379], [9.928, 9.524, 4.899], [4.148, 0.128, 3.178], [10.058, 7.171, 9.795], [9.801, 1.401, 3.748], [8.419, 0.805, 1.216], [4.247, 2.654, 2.633], [3.09, 0.82, 0.319], [10.087, 8.954, 2.292], [3.991, 0.451, 6.835], [5.294, 8.071, 7.775], [7.104, 2.013, 8.906]], "Ti": [[8.464, 3.327, 9.217], [3.454, 8.367, 3.912], [5.453, 5.752, 3.637], [6.895, 4.719, 1.156], [2.293, 5.691, 5.35], [5.524, 1.545, 3.033], [7.208, 9.907, 0.559], [3.487, 0.806, 5.036]], "Zr": [[8.426, 8.375, 3.675], [0.721, 10.329, 3.281], [0.515, 5.826, 8.472], [8.396, 0.706, 5.26], [3.447, 7.47, 8.428], [0.954, 8.56, 6.223], [6.262, 6.381, 8.979], [5.551, 2.296, 10.286]]}}, "structure_relaxed_by_dft": {"cubic_cell_side_angstrom": 10.493, "positions_angstrom": {"Al": [[9.239, 5.342, 3.539], [7.339, 3.491, 5.047], [0.093, 1.069, 7.703], [9.286, 8.388, 8.648], [5.166, 4.654, 6.759], [6.005, 8.726, 6.284], [1.08, 5.091, 2.382], [6.163, 7.547, 1.523]], "Hf": [[3.113, 5.252, 0.171], [10.028, 0.379, 0.028], [0.699, 2.888, 4.778], [3.09, 0.11, 8.745], [8.371, 6.296, 6.422], [4.057, 9.64, 1.167], [8.757, 2.541, 2.246], [2.644, 3.35, 7.441], [2.499, 2.227, 1.594], [0.777, 7.738, 0.976], [5.835, 1.337, 7.214]], "O": [[3.892, 3.344, 0.025], [1.971, 6.669, 7.067], [9.738, 1.797, 9.074], [1.933, 1.64, 3.516], [1.74, 1.545, 8.224], [6.603, 4.247, 9.782], [3.967, 6.463, 4.35], [2.344, 9.098, 7.554], [4.412, 5.628, 8.08], [4.561, 6.595, 10.242], [3.558, 4.59, 6.009], [7.848, 7.41, 8.215], [5.194, 5.125, 1.905], [1.949, 6.724, 9.744], [3.408, 8.964, 9.869], [7.594, 8.67, 1.79], [2.395, 2.202, 5.756], [10.174, 1.726, 6.17], [1.786, 4.631, 3.959], [6.92, 10.225, 6.614], [7.439, 10.053, 3.995], [8.864, 3.606, 0.432], [6.624, 2.768, 1.49], [8.731, 4.529, 5.19], [6.763, 5.277, 7.22], [4.605, 8.882, 5.16], [2.229, 9.109, 2.226], [10.175, 9.817, 7.686], [1.062, 4.332, 6.397], [5.009, 0.702, 9.043], [1.901, 4.384, 8.999], [2.211, 6.344, 1.696], [10.051, 7.28, 7.165], [0.545, 1.329, 1.469], [9.379, 6.775, 4.585], [7.262, 7.721, 5.566], [1.808, 7.449, 4.645], [5.183, 1.574, 4.975], [1.694, 3.962, 1.194], [7.095, 6.418, 0.467], [6.767, 6.864, 3.187], [5.89, 4.486, 4.974], [4.743, 3.077, 7.571], [5.787, 8.783, 0.202], [10.199, 6.215, 2.177], [0.823, 9.456, 10.295], [9.255, 4.694, 8.261], [7.446, 2.307, 6.33], [2.106, 9.88, 4.842], [8.508, 9.59, 9.777], [10.231, 3.834, 3.093], [5.68, 0.564, 1.213], [7.866, 4.548, 2.722], [7.412, 2.193, 3.815], [4.629, 8.053, 2.376], [9.93, 9.515, 4.874], [4.152, 0.132, 3.178], [10.068, 7.185, 9.788], [9.803, 1.416, 3.752], [8.412, 0.794, 1.232], [4.244, 2.655, 2.639], [3.078, 0.815, 0.322], [10.086, 8.987, 2.236], [3.955, 0.457, 6.829], [5.297, 8.037, 7.757], [7.098, 1.982, 8.903]], "Ti": [[8.445, 3.321, 9.2], [3.454, 8.36, 3.904], [5.44, 5.708, 3.622], [6.901, 4.7, 1.142], [2.299, 5.698, 5.351], [5.519, 1.543, 3.035], [7.206, 9.9, 0.558], [3.462, 0.835, 5.021]], "Zr": [[8.421, 8.365, 3.663], [0.718, 10.333, 3.275], [0.52, 5.817, 8.471], [8.393, 0.706, 5.263], [3.448, 7.465, 8.431], [0.961, 8.56, 6.215], [6.26, 6.382, 8.981], [5.545, 2.287, 10.271]]}}, "run_times": ["melt and quench on the learned potential PET-MAD-S 1.6 (with VASP's single points, to correct its pressure), 6 runs (98 to 101 atoms): 4,813 to 8,965 s each on 4 vCPUs (AMD EPYC).", "r²SCAN+rVV10 relaxation in VASP, 6 runs (98 to 101 atoms): 268 to 5,506 s each on 16 vCPUs (AMD EPYC, Intel Xeon).", "r²SCAN response to a field in VASP, 3 runs (101 atoms): 1,246 to 2,252 s each on 16 vCPUs (AMD EPYC).", "r²SCAN+rVV10 force constants in VASP, 3 runs (101 atoms): 661 to 1,048 s each on 16 vCPUs (AMD EPYC, Intel Xeon).", "r²SCAN+rVV10 elastic constants in VASP, 5 runs (98 to 101 atoms): 967 to 1,787 s each on 16 vCPUs (AMD EPYC, Intel Xeon).", "HSE06 levels in VASP, 3 runs (101 atoms): 186 to 379 s each on 16 vCPUs (AMD EPYC, Intel Xeon).", "r²SCAN optical spectrum in VASP, 3 runs (101 atoms): 613 to 1,047 s each on 16 vCPUs (AMD EPYC)."]}